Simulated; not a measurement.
{"step": "CF* → C* + F*", "face": "Rh(100)", "about": "Part of a network of reactions for the thermal atomic layer deposition of Rh on itself. The slab was cut from the crystal at rev-vdW-DF2's lattice (a = 3.811 Å), and is 7.6 Å thick, with its lowest 60% of atoms held. In rev-vdW-DF2 its surface energy is 14% above that of the lowest face that was tried, (111). In rev-vdW-DF2's tests of this slab with Cl, CO and an adatom, a finer k-mesh than the energies' moved an energy of adsorption by up to 0.01 eV (0.6%), a wider cell (where the site was the same) by 0.007 eV (0.4%), and more held layers by 0.02 eV (1.1%), where the percentages are of those energies' mean size.", "method": "Plane-wave PAW DFT in our DFT code. rev-vdW-DF2 made the structures and vibrations, from starts that learned potentials proposed, and r²SCAN+rVV10, optB88-vdW and RPBE are single points on those structures. optB88-vdW is close kin to rev-vdW-DF2, so their agreement shows little, and RPBE has no dispersion, so it binds large fragments too weakly. A star marks what is adsorbed. Each fragment is alone in its cell on a clean face, where a film that grows is crowded and rough. Energies are electronic, with no zero-point energy unless they say so. The slab is Rh80, with its lowest 48 atoms held, in a cell of 1.16 nm² by 22.5 Å, with a dipole correction. Its k-mesh is 2×2 shifted for structures and 3×3 for energies, which are extrapolated from a Gaussian smearing of 0.2 eV. Each energy had a search for lower electronic states. rev-vdW-DF2's also tested for a magnet, and the other methods have spin only where it found one. Wavenumbers are with the slab held still, so by the reduced mass the stretch of a bond to one of its atoms is too low, by up to about half where that atom is much the lighter. Reactants and products are each at their lowest found, and apart, from runs that aren't among those timed here. Atoms count as bonded within 1.22 times the sum of their covalent radii plus 0.1 Å, and hollows of different stacking aren't told apart.", "search": "The learned potential PET-MAD began 18 scans and 40 guesses with the bonds half made, and refined the lowest, which it also tried at 24 other places. Another learned potential climbed from 32 copies of the lowest tops. DFT tried 1 of the lowest paths, and a lower one may exist. Moves between sites and conformers are taken to be faster than the step. One calculator jumped between all these structures, which is the likely cause of any warning on its trajectory's energy.", "known_errors": ["Against 15 barriers of small molecules on Ru, Rh, Ir and NiAl, derived from measurements (three are those of functionals that match molecular beams, one of them RPBE), the mean absolute error was 0.41 eV (46% of the mean size) in rev-vdW-DF2, 0.50 (55%) in r²SCAN+rVV10, 0.35 (39%) in optB88-vdW and 0.16 (18%) in RPBE. On average rev-vdW-DF2 put the 7 from the gas 0.56 eV (77%) too low, the 5 splittings on the surface 0.29 eV (31%) too low and the 3 recombinations 0.28 eV (22%) too high. In rev-vdW-DF2, 29 differences between them of over 0.2 eV (0.87 on average) were 58% off, and 86% had the right sign. So rev-vdW-DF2 missed our pass mark (0.2 eV and 25%, with differences under 50% off and 85% right in sign). RPBE met it. Trends between faces are barely tested. No measured case had a halogen, a precursor or a large ligand, or was on Mo or a silicide.", "A random 162 steps were searched again on PET-MAD alone, about three times as hard and from another seed. In rev-vdW-DF2 its top was over 0.1 eV lower (about 14% of a typical barrier) in 24, and that much higher in 11. Only 10 of the lower ones were converged saddles that lead to the products, and those were at most 0.5 eV lower.", "As a test of the program alone, VASP made r²SCAN+rVV10 single points on the same structures for 1099 steps of smaller fragments without spin. Its barriers differed from our DFT code's by a mean 0.004 eV (0.6% of their mean size), and by at most 0.03."], "outcome": "The top is a saddle that was converged on DFT's forces, with a negative curvature along its mode. DFT relaxations from its two sides gave the structures before and after it. Those could stop at 0.05 eV/Å, so either may be a shelf and no true minimum.", "top_above_the_reactants_eV": {"rev-vdW-DF2": 0.97, "r²SCAN+rVV10": 0.99, "optB88-vdW": 0.96, "RPBE": 1.0, "range": "0.04 eV, 4% of their mean size (0.03 eV without RPBE)"}, "reaction_energy_eV": {"rev-vdW-DF2": -0.42, "r²SCAN+rVV10": -0.61, "optB88-vdW": -0.43, "RPBE": -0.3, "range": "0.31 eV, 70% of their mean size (0.19 eV without RPBE)", "signs": "agree"}, "rates": {"about": "By transition-state theory, at kT/h over the highest in free energy of the top and the two sides, with no tunnelling, diffusion or count of equivalent paths. Where two fragments meet, a constant is per site, and is to be multiplied by both coverages. The adsorbate's atoms vibrate harmonically on a rigid slab, with imaginary modes and those under 50 cm⁻¹ raised to that, which understates the entropy of what is loosely bound.", "°C": [200, 300, 400], "forward": {"rev-vdW-DF2_zero_point_change_to_the_top_eV": -0.05, "rev-vdW-DF2_prefactor_over_the_top_at_300_°C_per_s": "1.5e+13", "log10_rate_constant_per_s": {"rev-vdW-DF2": [3.3, 5.1, 6.3], "r²SCAN+rVV10": [3.1, 4.9, 6.2], "optB88-vdW": [3.4, 5.2, 6.4], "RPBE": [3.0, 4.8, 6.1], "range": [0.4, 0.4, 0.3], "range_without_RPBE": [0.3, 0.3, 0.2]}}, "backward": {"rev-vdW-DF2_zero_point_change_to_the_top_eV": -0.03, "rev-vdW-DF2_prefactor_over_the_top_at_300_°C_per_s": "1.0e+13", "log10_rate_constant_per_s": {"rev-vdW-DF2": [-1.5, 1.0, 2.9], "r²SCAN+rVV10": [-3.8, -0.9, 1.2], "optB88-vdW": [-1.6, 1.0, 2.8], "RPBE": [-0.6, 1.8, 3.5], "range": [3.2, 2.7, 2.3], "range_without_RPBE": [2.3, 1.9, 1.7]}}}, "in_rev-vdW-DF2": {"apart": {"CF*": "C to 4 Rh", "C*": "C to 5 Rh", "F*": "F to 2 Rh"}, "along_the_path": {"before": {"eV_against_the_top_on_the_structures_mesh": -0.95, "parting_C1–F2_Å": 1.36, "bonded": "C to 4 Rh"}, "top": {"eV_against_the_top_on_the_structures_mesh": 0.0, "parting_C1–F2_Å": 1.83, "bonded": "C to 5 Rh; F to 1 Rh"}, "after": {"eV_against_the_top_on_the_structures_mesh": -1.32, "parting_C1–F2_Å": 3.55, "bonded": "C to 5 Rh; F to 2 Rh"}}, "at_the_top": {"bonds_to_the_slab_Å": {"C1–Rh(s)": [2.0, 2.0, 2.01, 2.03, 2.34], "F2–Rh(s)": [2.25]}, "bader_charge_e": -0.82, "bader_charges_e": {"C1": -0.28, "F2": -0.54}, "work_function_eV": {"clean": 5.37, "with_it": 5.74}, "d_band_centre_of_the_bonded_atoms_when_clean_eV": -1.81, "largest_move_of_a_slab_atom_Å": 0.19, "wavenumbers_cm-1": "318i 81 166 317 472 518", "structure_Å": "C1 0.00 0.00 0.49; F2 -0.62 -0.62 2.10; Rh(s) 0.01 0.01 -1.85; Rh(s) -1.42 -1.42 0.15; Rh(s) -1.36 1.40 0.08; Rh(s) 1.40 -1.36 0.08; Rh(s) 1.39 1.39 0.10"}}, "run_times": ["a search for a fragment's poses with the learned potential PET-MAD (82 atoms): 230 s on 16 vCPUs (Intel Xeon).", "a search for a step's saddles with the learned potential PET-MAD (82 atoms): 860 s on 16 vCPUs (Intel Xeon).", "rev-vdW-DF2 search for a saddle and its ends in our DFT code, with the learned potential PET-MAD choosing the steps (82 atoms): 840 s on 16 vCPUs (Intel Xeon).", "rev-vdW-DF2 relaxation of a slab in our DFT code (80 atoms): 67 s on 16 vCPUs (Intel Xeon).", "rev-vdW-DF2 single point on a slab in our DFT code, with a search for lower electronic states, 3 runs (80 to 82 atoms): 26 to 531 s each on 16 vCPUs (AMD EPYC, Intel Xeon).", "r²SCAN+rVV10 single point on a slab in our DFT code, with a search for lower electronic states, 2 runs (80 to 82 atoms): 155 to 309 s each on 16 vCPUs (AMD EPYC, Intel Xeon).", "optB88-vdW single point on a slab in our DFT code, with a search for lower electronic states, 2 runs (80 to 82 atoms): 98 to 135 s each on 16 vCPUs (Intel Xeon).", "RPBE single point on a slab in our DFT code, with a search for lower electronic states, 2 runs (80 to 82 atoms): 41 to 50 s each on 16 vCPUs (AMD EPYC, Intel Xeon).", "searches for saddles and their ends with a learned potential, and not DFT (82 atoms): 10 s on one shared H100.", "rev-vdW-DF2 force constants of an adsorbate by finite differences in our DFT code (82 atoms): 201 s on 16 vCPUs (AMD EPYC)."]}